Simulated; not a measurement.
{"formula": "LiFeO2", "space_group": "Pna2_1", "property": "lattice thermal conductivity", "of": {"temperature_K": 300}, "method": {"name": "the phonons' Boltzmann equation with three-phonon, four-phonon and isotope scattering but none by spins, and wave-like tunnelling between branches, on forces from r²SCAN+U", "program": "The DFT code, phono3py 4.13 and FourPhonon 1.3, with our own scripts for the force constants", "known_error": "In our test of r²SCAN near 300 K on 44 crystals that are bonded in three dimensions, it lay typically 13% above single crystals' measured values and 50% above polycrystals', and one in ten was off by a factor of 2. None of those was a metal or a magnet, or held hydrogen."}, "notes": ["The conductivity is a mean over directions, for the perfect lattice as it is at 0 K, whether or not that survives to this temperature.", "The force constants were fitted to the forces in 86 randomly displaced supercells, with Born charges found by perturbation theory with PBEsol+U, on the crystal as relaxed in that, with a U of 3.5 eV on Fe.", "The forces are those of the antiferromagnetic state that was calculated, at 0 K. Heat that the spins carry is left out, and so is their scattering of phonons. That scattering would lower the lattice's part, above all where the spins are disordered. In our test at 300 K, MnF₂, MnO and MnTe, and NiO and Fe₂O₃ with a U, came out at 0.7 to 1.4 times their measured conductivities, but Cr₂O₃ at 3.4 times.", "The strongest bonds set the cubic forces' share, which says little of a loosely held atom.", "The carriers' medians are weighted by the heat that each mode carries, and that of the free path needn't be the product of the other two. These medians follow whichever modes still carry the heat, so more scattering can raise them.", "Branches are counted from the lowest at each wavevector.", "The phonons' mesh has 441 wavevectors, and a listed mode's share of the heat is that of all its equivalent wavevectors together. The modes nearest Γ also stand for the longer waves that the mesh misses, so their shares, and those of the lowest frequencies, depend on the mesh.", "Tunnelling between branches is in the conductivity, and is left out of the shares of the heat and of the medians.", "The grains' walls are taken to scatter every phonon. The values by axis within one grain include tunnelling.", "The crystal is taken as perfectly ordered, and any mixing of its elements on one kind of site, as in a solid solution, would usually lower the conductivity, and greatly if their masses differ widely.", "An element's sites are numbered in the order in which the structure lists them.", "The heat capacity and the diffusivity too are the vibrations' alone.", "Wavevectors q are in the reciprocal axes of the conventional cell.", "The remaining notes are on the crystal's structure and ground state.", "In our tests on oxides, the gap in r²SCAN with a U missed measured ones by 0.5 eV on average, and was about as often too wide as too narrow.", "r²SCAN+U can choose the wrong magnetic order, or give one to a crystal that really has none."], "caution": "The crystal's structure or ground state is in some doubt; see the notes after the results.", "structure": {"cell": {"a": 5.484, "b": 6.37, "c": 5.055}, "sites": [["Li", "4a", 0.0821, 0.1245, 0], ["Fe", "4a", 0.0854, 0.6262, 0.004], ["O", "4a", 0.0735, 0.6146, 0.3754], ["O", "4a", 0.0892, 0.1354, 0.3936]], "relaxed_in": "r²SCAN+U (U = 2.5 eV on Fe)", "starting_structure": "a calculated one from the Materials Cloud three-dimensional crystals database, as copied in the data set Massive Atomic Diversity"}, "values": {"conductivity_W_per_m_K": 19, "conductivity_by_axis_W_per_m_K": {"a": 18, "b": 18, "c": 20}, "isotopically_pure_conductivity_W_per_m_K": 19, "conductivity_in_100_nm_grains_W_per_m_K": 10, "conductivity_by_axis_within_one_100_nm_grain_W_per_m_K": {"a": 9.6, "b": 9.3, "c": 12}, "frequency_below_which_heat_is_carried_in_100_nm_grains_cm-1": {"50%": 98, "90%": 205}, "percent_of_heat_by_the_lowest_three_branches_in_100_nm_grains": 65, "lattice_thermal_diffusivity_mm2_per_s": 6.7, "isochoric_heat_capacity_MJ_per_m3_K": 2.78, "heat_carriers": {"median_free_path_nm": 83, "median_speed_km_per_s": 3.2, "median_lifetime_ps": 24, "percent_of_heat_capacity_that_carries_half_the_heat": 1.4}, "frequency_below_which_heat_is_carried_cm-1": {"50%": 76, "90%": 176}, "percent_of_heat_by_frequency_cm-1": {"0 to 50": 24, "50 to 75": 24, "75 to 100": 22, "100 to 125": 12, "125 to 150": 4, "150 to 175": 3, "175 to 200": 4, "200 to 225": 2, "over 225": 4}, "percent_of_heat_by_branch": {"1": 31, "2": 30, "3": 18, "4": 4, "5": 2, "6": 1, "7 to 48": 14}, "modes_that_carry_the_most_heat": [{"branch": 3, "at": "q = (0, 1/7, 1/9)", "equivalent_wavevectors": 4, "frequency_cm-1": 63, "speed_km_per_s": 5.7, "lifetime_ps": 36, "percent_of_heat": 2.1}, {"branch": 3, "at": "q = (1/7, 0, 0)", "equivalent_wavevectors": 2, "frequency_cm-1": 57, "speed_km_per_s": 6.3, "lifetime_ps": 42, "percent_of_heat": 2.0}, {"branch": 3, "at": "q = (1/7, 1/7, 1/9)", "equivalent_wavevectors": 8, "frequency_cm-1": 84, "speed_km_per_s": 5.6, "lifetime_ps": 18, "percent_of_heat": 1.9}, {"branch": 1, "at": "q = (0, 1/7, 0)", "equivalent_wavevectors": 2, "frequency_cm-1": 25, "speed_km_per_s": 3.4, "lifetime_ps": 160, "percent_of_heat": 1.8}, {"branch": 2, "at": "q = (1/7, 1/7, 1/9)", "equivalent_wavevectors": 8, "frequency_cm-1": 45, "speed_km_per_s": 3.4, "lifetime_ps": 48, "percent_of_heat": 1.8}, {"branch": 2, "at": "q = (1/7, 0, 0)", "equivalent_wavevectors": 2, "frequency_cm-1": 30, "speed_km_per_s": 3.4, "lifetime_ps": 130, "percent_of_heat": 1.8}, {"branch": 3, "at": "q = (0, 0, 1/9)", "equivalent_wavevectors": 2, "frequency_cm-1": 49, "speed_km_per_s": 6.4, "lifetime_ps": 43, "percent_of_heat": 1.7}, {"branch": 3, "at": "q = (1/7, 1/7, 0)", "equivalent_wavevectors": 4, "frequency_cm-1": 72, "speed_km_per_s": 5.8, "lifetime_ps": 25, "percent_of_heat": 1.6}], "heat_capacity_weighted_anharmonic_linewidth_percent_of_frequency": 1.1, "cubic_forces_at_classical_thermal_displacements_percent_of_harmonic": 20, "four_phonon_percent_of_heat_carrying_phonons_scattering": 5, "tunnelling_percent_of_conductivity": 1}, "ground_state": {"method": "r²SCAN+U", "program": "dft", "energy_above_hull_meV_per_atom": 12, "magnetic_order": "antiferromagnetic"}, "notes_on_the_results": {"notes": ["The conductivity would be 5% higher without four-phonon scattering, and unchanged in the relaxation-time approximation.", "Our own correction for the longest sound waves, which phono3py's mesh samples poorly, gives 12% of the conductivity.", "By the fitted force constants, the lowest optical mode at Γ is 131 cm⁻¹, moving the atoms mostly along a, with 75% of its kinetic energy on Fe and 23% on O (20% on O2); and the lowest mode of the waves that double the cell, at q = (0, 1/2, 0), is 88 cm⁻¹, with 66% of its kinetic energy on Fe and 29% on O (15% on O2 and 14% on O1). A mode can be low because its atoms are heavy, so these shares needn't show which atom is held most loosely.", "A separate calculation of its harmonic spectrum, by frozen waves, found no imaginary mode at its own wavevectors.", "The remaining notes are on the crystal's structure and ground state.", "The crystal lies 12 meV per atom above another structure of this formula, one from the Materials Project in space group I4_1/amd."]}, "run_times": {"this_property": ["Drawing of randomly displaced supercells: 2 s on 4 vCPUs (Intel Xeon).", "r²SCAN+U single point, 90 runs (spin-polarised): from 9 s (48 atoms, 6 k-points) to 34 s (80 atoms, 8 k-points) on 16 vCPUs (AMD EPYC), summing to 24 min.", "PBEsol+U single point (16 atoms, 54 k-points, spin-polarised): 14 s on 4 vCPUs (AMD EPYC).", "PBEsol+U single point (16 atoms, 240 k-points, spin-polarised): 13 s on 16 vCPUs (AMD EPYC).", "PBEsol+U relaxation (16 atoms, 54 k-points, spin-polarised, 5 steps): 11 s on 16 vCPUs (AMD EPYC).", "PBEsol+U single point with band energies, 3 runs (16 atoms, 240 k-points, spin-polarised): from 14 s (bands at 15 k-points) to 20 s (bands at 36 k-points) on 16 vCPUs (AMD EPYC), summing to 52 s.", "PBEsol+U DFPT permittivity and Born charges with their ground state (16 atoms, 96 k-points, further k-points of its own for the field's response, spin-polarised): 37 s on 16 vCPUs (AMD EPYC).", "phono3py and FourPhonon, phonon Boltzmann transport with three-phonon scattering and randomly sampled four-phonon processes, after a fit of force constants to given forces (16 atoms, 441 three-phonon q-points): 3.4 min on 16 vCPUs (Intel Xeon).", "Together these used 8.0 vCPU-hours."]}}